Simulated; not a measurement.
{"formula": "Cs2FeCl4", "space_group": "I4/mmm", "property": "band gap", "method": {"name": "HSE06, without phonons or spin–orbit coupling", "program": "dft", "known_error": "In our tests on 44 magnetic insulators of 3d metals, HSE06 missed the measured gap, mostly an edge of absorption, by 0.7 eV on average, and was usually too wide."}, "notes": ["Whether the gap is direct is judged in the zone of the magnetic cell, which is twice as large as the crystal's primitive cell and folds its bands.", "Excitations within a partly filled d shell can absorb light far below this gap.", "The remaining notes are on the crystal's structure and ground state.", "r²SCAN+U+rVV10 can choose the wrong magnetic order, or give one to a crystal that really has none."], "structure": {"cell": {"a": 5.09, "c": 16.547}, "sites": [["Cs", "4e", 0, 0, 0.3577], ["Fe", "2a", 0, 0, 0], ["Cl", "4c", 0, 0.5, 0], ["Cl", "4e", 0, 0, 0.1478]], "relaxed_in": "r²SCAN+U+rVV10 (U = 2.5 eV on Fe)", "starting_structure": "a calculated one from the Alexandria database"}, "values": {"band_gap_eV": 4.02, "gap_type": "indirect", "least_direct_gap_eV": 4.08, "sizes_of_the_largest_moments_within_atomic_spheres_μB": {"Fe": 3.6}}, "ground_state": {"method": "r²SCAN+U+rVV10", "program": "dft", "energy_above_hull_meV_per_atom": 4, "band_gap_eV": 3.27, "magnetic_order": "antiferromagnetic"}, "notes_on_the_results": {"notes": ["The remaining notes are on the crystal's structure and ground state.", "An estimate puts this formula's other structure higher. It rests on a stored DFT result in the DFT code's r²SCAN+U, shifted by a fit to the scale of the DFT code's r²SCAN+U+rVV10. Only the shift depends on a structure that a learned potential relaxed."]}, "run_times": {"this_property": ["HSE06 single point with band energies (14 atoms, 3×3×3 k-mesh, bands at 5 k-points, spin-polarised): 40 s on 16 vCPUs (Intel Xeon)."]}}